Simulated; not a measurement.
{"formula": "HgIn2S4", "space_group": "Fd-3m", "property": "the gap and the moments in HISS, a hybrid with two range separations", "method": {"name": "a middle-range hybrid, starting from the crystal as relaxed in r²SCAN", "program": "dft", "run_in": "HISS", "in_general": "HISS has exact exchange only at middle range (Lucero et al., 2012). Spin–orbit coupling and zero-point motion are left out. Allowing for those, in our tests it usually beat HSE06 in main-group semiconductors above 1.5 eV (tetrahedral ones mostly within 0.3), copper and silver halides, and wide-gap ionic crystals, though there it stays too narrow. Narrower gaps were too wide, and transition-metal oxides' by up to 3 eV. The DFT code gives the levels and the moments, and our own scripts find the band edges among them.", "caveats": ["The authors of HISS fitted its three parameters partly to the band gaps of a small set of solids, and this crystal may have been among them."]}, "notes": ["The DFT code calculated the crystal as relaxed in r²SCAN, with no atom moved, in HISS, which has exact exchange only at middle range, on PBE: at most 36%, where two electrons are 0.8 Å apart, and none where they meet or are far apart."], "structure": {"origin_choice": 2, "cell": {"a": 10.943}, "sites": [["Hg", "8a", 0.125, 0.125, 0.125], ["In", "16d", 0.5, 0.5, 0.5], ["S", "32e", 0.2601, 0.2601, 0.2601]], "relaxed_in": "r²SCAN", "starting_structure": "a measured one from the Crystallography Open Database"}, "values": {"band_gap_by_HISS_in_eV": 1.94, "excess_of_the_least_direct_gap_over_the_band_gap_by_HISS_in_eV": 0.29}, "notes_on_the_results": {"notes": ["Band gap (HISS): 1.94 eV, indirect, from a point near k = (0.56, 0.56, 0) to Γ. The least direct gap is 2.23 eV, at Γ. r²SCAN's own gap is 0.93 eV, and its least direct gap is 1.20 eV. Here k is in the reciprocal axes of the conventional cell."]}, "run_times": {"this_calculation": ["HISS single point with band energies (14 atoms, 4×4×4 k-mesh, bands at 1 k-point): 50 s on 16 vCPUs (Intel Xeon)."]}}